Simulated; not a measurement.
{"material": "amorphous Si₂₀Te₅₀S₃₀", "nominal_atomic_percent": {"S": 30.0, "Si": 20.0, "Te": 50.0}, "how_its_cells_were_made": "A learned potential (a NEP) cooled 6 melts of about 100 atoms (starting temperature 1200 K) at 0.7 K/ps, under 0.3 GPa, and another, PET-MAD, annealed them. VASP, in r²SCAN+rVV10 without spin, then relaxed each glass's atoms and volume at 0 K. The melts were cooled under a load, which was chosen to bring six trial glasses near their measured densities. So fast a quench leaves more disorder than a real glass has, and the composition may really crystallise or unmix.", "cell": "Number 1 of 6. One cell's values scatter about the glass's.", "atoms_in_the_cell": {"S": 30, "Si": 20, "Te": 50}, "structure": {"method": "A learned potential's quench, last relaxed in r²SCAN+rVV10 by our DFT code.", "cubic_cell_side_angstrom": 14.906, "positions_angstrom": {"S": [[6.79, 9.43, 1.42], [12.97, 4.44, 0.1], [6.5, 9.33, 12.15], [1.54, 14.25, 2.19], [5.7, 4.31, 1.5], [1.09, 11.38, 0.07], [6.31, 9.53, 5.12], [3.68, 9.02, 14.2], [10.24, 8.5, 1.59], [3.83, 11.71, 1.79], [9.04, 10.95, 3.91], [12.28, 10.95, 2.42], [8.05, 1.59, 1.91], [3.64, 9.59, 10.62], [6.65, 8.79, 8.64], [11.26, 8.45, 4.62], [4.18, 12.04, 13.18], [14.22, 1.93, 2.03], [10.18, 13.78, 2.03], [6.22, 2.33, 13.87], [4.86, 0.92, 2.04], [7.51, 6.84, 3.21], [13.27, 14.06, 3.88], [13.3, 13.63, 0.63], [6.95, 13.19, 2.79], [4.06, 8.17, 3.25], [6.83, 5.84, 13.31], [9.45, 4.64, 0.61], [5.16, 6.45, 10.33], [11.87, 11.39, 5.94]], "Si": [[13.47, 2.36, 0.03], [5.65, 4.37, 14.27], [11.01, 3.94, 14.19], [11.1, 10.51, 4.14], [3.45, 14.38, 7.81], [6.18, 8.5, 3.24], [3.19, 11.01, 14.78], [1.74, 12.11, 1.96], [8.23, 7.83, 1.42], [14.35, 14.71, 2.14], [4.2, 9.2, 5.14], [6.36, 6.65, 8.57], [12.14, 13.06, 2.35], [4.53, 10.03, 12.51], [8.91, 13.05, 3.62], [5.5, 8.56, 10.41], [12.01, 9.31, 6.45], [6.22, 2.28, 1.09], [6.68, 0.39, 3.02], [8.55, 6.34, 14.52]], "Te": [[13.89, 11.91, 11.98], [2.22, 3.96, 3.94], [11.25, 1.42, 14.3], [9.87, 9.99, 14.59], [12.74, 5.55, 8.31], [10.52, 4.69, 11.89], [4.47, 1.59, 8.82], [9.13, 3.75, 5.01], [3.21, 7.71, 6.91], [0.56, 6.04, 11.43], [3.08, 11.45, 5.57], [0.62, 10.91, 3.91], [10.78, 2.2, 8.23], [0.18, 9.39, 12.29], [5.25, 12.71, 7.21], [3.72, 2.35, 5.62], [6.37, 12.78, 10.26], [8.44, 5.28, 8.84], [2.13, 3.12, 0.14], [2.01, 13.47, 9.68], [1.08, 7.33, 0.99], [1.98, 0.12, 5.87], [0.26, 8.11, 3.41], [9.22, 6.18, 6.37], [10.1, 14.06, 11.28], [13.25, 0.13, 10.61], [0.24, 4.82, 5.64], [10.14, 7.45, 12.89], [1.73, 5.06, 9.19], [0.42, 1.74, 13.35], [13.23, 7.42, 10.28], [9.13, 14.4, 5.74], [11.28, 10.9, 11.79], [14.4, 8.6, 6.66], [12.86, 14.39, 8.0], [11.51, 3.73, 3.7], [6.72, 0.98, 5.47], [13.29, 2.77, 5.61], [4.56, 14.73, 10.99], [8.99, 1.48, 10.13], [0.18, 12.69, 7.59], [0.77, 2.47, 9.25], [7.81, 13.34, 12.63], [10.16, 11.37, 9.32], [10.56, 8.71, 8.42], [3.35, 4.97, 13.42], [13.05, 3.16, 9.94], [13.85, 7.89, 14.25], [14.42, 10.09, 8.96], [5.18, 5.84, 6.51]]}}, "density": {"method": "The volume that VASP's r²SCAN+rVV10 gave after the learned potential's quench.", "known_error": "It was about 4% under the measured density in 32 chalcogenide glasses and films.", "g_per_cm3": 3.96}, "thermal_conductivity": {"method": "Calculated by the harmonic theory of Allen and Feldman, in r²SCAN+rVV10 without spin, by our plane-wave PAW DFT code. That relaxed the cell's atoms again at its volume, to 0.003 eV/Å, and found its force constants by perturbation theory, at 300 eV and Γ. They were interpolated to 4×4×4 wavevectors. The long-ranged forces of the Born charges are left out in this cell, and the levels there are smeared by 0.05 eV. A mode's diffusivity sums its couplings to the others by the heat flux, and we gave that sum's delta function a Gaussian's standard deviation of 0.45 meV, which is four spacings of the lower half of the modes. The modes have Bose–Einstein statistics, and the structure is frozen at every temperature. Anharmonicity, the long free paths of sound waves, any electrons' heat and a film's interfaces are left out.", "known_error": "It usually reads low, and it failed its check on changes. For about 35 chalcogenide glasses and films at room temperature, it gave a median of about 0.75 of the measured value, and 0.6 to 1.15 for eight in ten. Most bulk selenides read about 0.7, as did Ge₂Sb₂Te₅, the best-measured film, while one laboratory's films and two Te-rich glasses mostly read high. It followed the changes among bulk Ge–Ga–Se glasses, but among like tellurides it did worse than assuming none. Other temperatures are unchecked, and many such glasses soften or crystallise below 600 K.", "at_300_k_w_per_m_k": 0.12, "along_x_y_and_z_at_300_k_w_per_m_k": [0.126, 0.13, 0.102], "by_temperature_w_per_m_k": {"100 K": 0.107, "150 K": 0.113, "200 K": 0.116, "250 K": 0.118, "300 K": 0.12, "400 K": 0.121, "500 K": 0.122, "600 K": 0.122}, "notes_on_the_results": {"cautions": ["Its response to a field was very uneven, or off by over 10% by the program's estimate, so it was run again without the field."]}}, "run_times": ["r²SCAN+rVV10 relaxation, perturbation theory with a field and Allen–Feldman sums in our DFT code (100 atoms): 602 s on 16 vCPUs (AMD EPYC).", "r²SCAN+rVV10 relaxation, perturbation theory and Allen–Feldman sums in our DFT code (100 atoms): 827 s on 16 vCPUs (AMD EPYC)."]}